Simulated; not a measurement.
{"material": "perovskite SrSnO₃, as a (001) film at 0% biaxial strain", "wanted": "its permittivity, soft modes and gap, as a capacitor's dielectric", "series": ["perovskite SrMO₃, as a (001) film at 0% biaxial strain: M changes", "perovskite ASnO₃, as a (001) film at 0% biaxial strain: A changes", "perovskite SrSnO₃, as a (001) film under biaxial strain: the strain changes", "perovskite SrSnO₃, as a (hkl) film at 0% biaxial strain: the film's plane changes"], "method": "Plane-wave PAW DFT in VASP 6.6.1 (a patched build, r10), at 0 K and without spin, in a neutral periodic cell, Sr₄Sn₄O₁₂. It has a cutoff of 600 eV, mostly the GW potentials, a correction for Pulay stress, and 16 k-points, moved a quarter of a step off Γ. The learned potential PET-MAD searched for distortions from 34 shaken starts, in 2 orientations, and PBEsol relaxed its lowest 2 minima and went on from the lowest. Each functional relaxed the atoms and the lattice itself, and went on downhill wherever a vibration at Γ was unstable, alone or with a strain, whose stiffness was taken from the learned potential. So only distortions with this cell's period were tried. The film is a bulk cell with no surfaces, which can stretch and shear out of its plane. Its strain is counted from the stress-free cell's lattice in the same functional, made cubic at its own volume, and is positive in tension. Force constants are by central differences: along all 57 directions in PBEsol, and along the soft and polar ones (11 in r²SCAN+rVV10 and 11 in the LDA) in the others, with PBEsol's between the rest. Optical permittivities and Born charges are by perturbation theory, which VASP doesn't have for meta-GGAs. So each permittivity that is labelled r²SCAN+rVV10 has that functional's structure and forces, but PBEsol's optical part and Born charges on that structure. For fields of 1 MV/cm, the atoms are relaxed at fixed strain under the field's forces on their zero-field Born charges, with the symmetry that the field leaves. Gaps are on a finer mesh through Γ. A hybrid's is for the r²SCAN+rVV10 structure, as PBEsol's gap there plus the hybrid's change from it on a coarse mesh. The dielectric-dependent hybrid is PBE0 with its share of exact exchange set to 1 over PBEsol's mean optical permittivity there.", "definitions": "Permittivities are relative and at fixed strain, for one domain with classical ions at 0 K, and have no part from moving walls, hopping defects or carriers. a, b and c are the conventional axes of the ideal perovskite structure, as this cell deforms them. Where it shears them, values along a, b and c are along the three perpendicular directions that lie nearest to them. A mean is a third of the trace. A numerical range is for every force constant being 0.1 eV/Å² stiffer or softer, and a permittivity is given as over a value where a direction that carries a dipole is too flat to resolve. The permittivity between two fields is the change in electric displacement over the change in field, each applied to the relaxed cell. An axis's soft mode is the lowest transverse vibration that gives at least a tenth of the ions' permittivity along it, or else the one that gives most. Where several give about a tenth, a slight change in the forces can change which that is. Even with no strain, a film's plane can split equal vibrations, and so their share. Vibrations within 5 per cm of each other count as one. A negative frequency is an imaginary one. A polar distortion is one that allows a polarisation which the ions on their ideal sites wouldn't, and may be only a dopant's off-centring. Shifts are from the nearest ideal sites, less the anions' mean shift. Their polarisation has no part from the electrons, and includes that of the atoms that move around a dopant or vacancy, which isn't ferroelectricity. Space groups hold within 0.012 Å, and coordinations are Hoppe's effective ones. A cell's framework is the bonds of the cations on Sn's sites, up to 1.3 times each one's mean length. The cell counts as its phase while it keeps most of the ideal framework's bonds, gains few others, and keeps roughly its shape, so it may be tilted, distorted, or rebuilt around a dopant.", "known_errors": ["Against measurements, where the first method is judged by marks that were set beforehand. In these checks alone, a cell with any polar distortion counts as having a 1/ε of 0, since none of the measured crystals is ferroelectric.", "1/ε of zirconates, hafnates, scandates and like perovskites at room temperature, in r²SCAN+rVV10, PBEsol and the LDA: 22 values are off by a mean 10%, 13% and 11%, or with signs −2.5%, −8% and −2.3% (mark 20%). That passes.", "1/ε between undoped oxides or their axes, in r²SCAN+rVV10, PBEsol and the LDA: 20 changes are off by 23%, 24% and 26% of their mean size (mark 50%); the sign is right in 20, 20 and 20 of 20 (mark 80%). That passes. Scored again afterwards, with each polar cell's own permittivity: 20 changes are off by 24%, 26% and 26% of their mean size; the sign is right in 20, 19 and 20 of 20.", "Anatase's soft mode under strain, with no measurement on strained rutile, in r²SCAN+rVV10, PBEsol and the LDA: 3 changes are off by 113%, 121% and 62% of their mean size (mark 50%); the sign is right in 3, 3 and 3 of 3 (mark 100%). That misses.", "The permittivity in a field has no check against measurements for such oxides.", "Undoped oxides' soft modes at room temperature, in r²SCAN+rVV10, PBEsol and the LDA: 11 values are off by a mean 17%, 27% and 15%, or with signs −14%, −27% and −9% (mark 15%). That misses.", "Lattice constants from rutile to RuO₂, IrO₂ and SnO₂, in r²SCAN+rVV10, PBEsol and the LDA: 6 changes are off by 10%, 17% and 16% of their mean size (mark 20%); the sign is right in 6, 6 and 6 of 6 (mark 100%). That passes.", "Undoped oxides' lattice constants at room temperature, in r²SCAN+rVV10, PBEsol and the LDA: 12 values are off by a mean 0.2%, 0.3% and 1.2%, or with signs −0.2%, −0.3% and −1.2% (mark 0.5%). That passes.", "Undoped oxides' optical permittivity, which for the first method is PBEsol's on its structure, in r²SCAN+rVV10, PBEsol and the LDA: 7 values are off by a mean 15%, 16% and 15%, or with signs 15%, 16% and 15% (mark 10%). That misses.", "Undoped oxides' gaps, mostly optical ones, in HSE06, the dielectric-dependent hybrid, r²SCAN+rVV10, PBEsol and the LDA: 18 values are off by a mean 8%, 6%, 29%, 42% and 40%, or with signs −2.6%, 3.0%, −29%, −42% and −40% (mark 10%); 11 changes are off by 38%, 20%, 38%, 48% and 43% of their mean size (mark 50%); the sign is right in 10, 11, 10, 9 and 10 of 11 (mark 80%). That passes.", "A ferroelectric cell's permittivity is that of one frozen domain. So a dopant or strain that makes it more polar can lower it here, and yet raise it at room temperature, by bringing the Curie point nearer. No such permittivity has a check against measurements.", "A finer k-mesh moved a soft mode's force constant by up to 0.1 eV/Å² in rutile, anatase and SrTiO₃, which is about 3% of a permittivity of 100, and 30% of one of 1,000. Equivalent axes can differ by as much. Four cases were repeated whole on finer meshes, which moved their gaps by under 1%.", "In the first 63 repeats in Quantum ESPRESSO, with other potentials, PBEsol's 1/ε differed by a median 3%. Soft crystals differed more: KTaO₃'s permittivity was about 330 here and 2,500 there, and BaO's 109 and 75.", "The learned potential slightly favours polar forms. Of the first 135 cells that were searched again from another seed, two ended lower, by 1 and 4 meV per formula unit. "], "static_permittivity_normal_to_the_film": {"r²SCAN+rVV10": 15.9, "PBEsol": 16.7, "LDA": 15.7}, "static_permittivity_along_a_b_c": {"r²SCAN+rVV10": [15.9, 16.4, 15.9], "PBEsol": [16.6, 18.2, 16.7], "LDA": [15.6, 17.0, 15.7]}, "mean_static_permittivity": {"r²SCAN+rVV10": 16.0, "PBEsol": 17.2, "LDA": 16.1}, "principal_static_permittivities": {"r²SCAN+rVV10": [14.7, 16.4, 17.1], "PBEsol": [15.8, 17.5, 18.2], "LDA": [14.9, 16.4, 17.0]}, "optical_permittivity_along_a_b_c": {"PBEsol on the r²SCAN+rVV10 structure": [4.44, 4.43, 4.44], "PBEsol": [4.49, 4.48, 4.49], "LDA": [4.37, 4.36, 4.38]}, "normal to the film": {"static_permittivity's_numerical_range": {"r²SCAN+rVV10": [15.7, 16.1], "PBEsol": [16.4, 16.9], "LDA": [15.5, 15.9]}, "permittivity_between_fields_of_±1_MV_per_cm": {"r²SCAN+rVV10": 15.8, "PBEsol": 16.6, "LDA": 15.6}, "polarisation_gained_in_each_field_uC_per_cm2": {"r²SCAN+rVV10": [1.31, 1.31], "PBEsol": [1.38, 1.38], "LDA": [1.3, 1.3]}, "energy_stored_in_each_field_J_per_cm3": {"r²SCAN+rVV10": [0.65, 0.65], "PBEsol": [0.69, 0.69], "LDA": [0.65, 0.65]}}, "soft_mode_along_a_b_c_per_cm": {"r²SCAN+rVV10": [151, 149, 151], "PBEsol": [150, 119, 150], "LDA": [158, 147, 158]}, "its_share_of_the_ions'_permittivity": {"r²SCAN+rVV10": [0.3], "LDA": [0.2, 0.3]}, "the_cell's_lowest_and_highest_optical_vibration_per_cm": {"PBEsol": [94, 711]}, "gap_eV": {"r²SCAN+rVV10": 2.67, "PBEsol": 2.0, "LDA": 2.26, "HSE06": 3.63, "dielectric-dependent hybrid": 4.14}, "dielectric-dependent_hybrid's_share_of_exact_exchange": 0.225, "space_group": {"r²SCAN+rVV10": "Pnma", "PBEsol": "Pnma", "LDA": "Pnma"}, "a_b_c_A": {"r²SCAN+rVV10": [4.037, 4.037, 4.038], "PBEsol": [4.044, 4.044, 4.046], "LDA": [4.006, 4.006, 4.007]}, "angles_deg": {"r²SCAN+rVV10": [90.0, 90.1, 90.0], "PBEsol": [90.0, 90.3, 90.0], "LDA": [90.0, 90.3, 90.0]}, "volume_per_formula_unit_A3": {"r²SCAN+rVV10": 65.83, "PBEsol": 66.17, "LDA": 64.31}, "mean_polar_shift_of_Sn_along_a_b_c_A": {"r²SCAN+rVV10": [0.0, 0.0, 0.0], "PBEsol": [0.0, 0.0, 0.0], "LDA": [0.0, 0.0, 0.0]}, "mean_angle_at_the_anions_that_join_octahedra_deg": {"r²SCAN+rVV10": 158.0, "PBEsol": 155.8, "LDA": 155.6}, "as_a_film": {"normal_along_a_b_c": [0.0, 0.0, 1.0], "mean_stress_in_the_plane_GPa": {"r²SCAN+rVV10": 0.1, "PBEsol": 0.1, "LDA": 0.1}, "energy_over_the_stress-free_cell_meV_per_formula_unit": {"r²SCAN+rVV10": 0.0, "PBEsol": 0.0, "LDA": 0.0}}, "what_explains_them_in_r²SCAN+rVV10": {"by_element": {"Sr": {"mean_bond_A": 2.672, "shortest_bond_A": 2.509, "coordination": 8.4, "largest_shift_A": 0.16, "mean_PBEsol_born_charge_along_a_b_c_e": [2.54, 2.5, 2.54]}, "Sn": {"mean_bond_A": 2.057, "shortest_bond_A": 2.056, "coordination": 6.0, "largest_shift_A": 0.0, "mean_PBEsol_born_charge_along_a_b_c_e": [4.28, 4.29, 4.28]}, "O": {"largest_shift_A": 0.39, "mean_PBEsol_born_charge_along_a_b_c_e": [-2.27, -2.26, -2.28]}}, "framework's_bonds": {"ideal": 24, "lost": 0, "new": 0}, "valence_edge": {"over_the_mean_potential_at_the_oxygen_cores_eV": 121.79, "elements'_shares": {"O": 0.95}}, "conduction_edge": {"over_the_mean_potential_at_the_oxygen_cores_eV": 124.46, "elements'_shares": {"O": 0.49, "Sn": 0.46}}}, "changes": {"from": "perovskite SrSnO₃, stress-free", "1000 over the mean static permittivity": {"r²SCAN+rVV10": -0.1, "PBEsol": -0.2, "LDA": -0.3, "methods_agree_on_the_sign": "too close to tell"}, "the gap, in eV": {"r²SCAN+rVV10": 0.0, "PBEsol": -0.01, "LDA": -0.01, "HSE06": 0.0, "dielectric-dependent hybrid": 0.0, "methods_agree_on_the_sign": "too close to tell"}}, "r²SCAN+rVV10_structure": {"cell_A": [[4.033, 0.0, 4.038], [-4.042, 0.0, 4.038], [0.0, -8.075, 0.0]], "fractional_positions": {"Sr": "0.0055 0.0269 0.5000; 0.9945 0.9731 0.0000; 0.4945 0.5269 0.5000; 0.5055 0.4731 0.0000", "Sn": "0.0000 0.5000 0.7500; 0.0000 0.5000 0.2500; 0.5000 0.0000 0.7500; 0.5000 0.0000 0.2500", "O": "0.9323 0.4869 0.5000; 0.0677 0.5131 0.0000; 0.2833 0.2830 0.7143; 0.5677 0.9867 0.5000; 0.2833 0.2830 0.2857; 0.4323 0.0133 0.0000; 0.2167 0.7830 0.7144; 0.2167 0.7830 0.2856; 0.7833 0.2170 0.7856; 0.7167 0.7170 0.7857; 0.7833 0.2170 0.2144; 0.7167 0.7170 0.2143"}}, "run_times": ["a search with the learned potential PET-MAD, 2 runs (20 atoms): 56 to 63 s each on 16 vCPUs (AMD EPYC, Intel Xeon).", "PBEsol relaxation in VASP, 5 runs (20 atoms): 116 to 254 s each on 16 vCPUs (AMD EPYC, Intel Xeon).", "PBEsol forces on displaced atoms in VASP, 5 runs (20 atoms): 667 to 1,072 s each on 16 vCPUs (AMD EPYC).", "r²SCAN+rVV10 relaxation in VASP, 2 runs (20 atoms): 593 to 648 s each on 16 vCPUs (AMD EPYC).", "PBEsol permittivity and Born charges by perturbation theory in VASP, 3 runs (20 atoms): 917 to 2,647 s each on 16 vCPUs (AMD EPYC).", "r²SCAN+rVV10 forces on displaced atoms in VASP, 7 runs (20 atoms): 515 to 982 s each on 16 vCPUs (AMD EPYC, Intel Xeon).", "r²SCAN+rVV10 relaxation under constant forces in VASP (20 atoms): 708 s on 16 vCPUs (Intel Xeon).", "r²SCAN+rVV10 levels on a fine mesh in VASP (20 atoms): 410 s on 16 vCPUs (AMD EPYC).", "PBEsol relaxation under constant forces in VASP (20 atoms): 144 s on 16 vCPUs (AMD EPYC).", "PBEsol levels on a fine mesh in VASP, 3 runs (20 atoms): 178 to 277 s each on 16 vCPUs (AMD EPYC).", "LDA relaxation in VASP, 2 runs (20 atoms): 261 to 274 s each on 16 vCPUs (AMD EPYC).", "LDA forces on displaced atoms in VASP, 4 runs (20 atoms): 152 to 760 s each on 16 vCPUs (AMD EPYC).", "LDA permittivity and Born charges by perturbation theory in VASP (20 atoms): 2,157 s on 16 vCPUs (AMD EPYC).", "LDA relaxation under constant forces in VASP (20 atoms): 243 s on 16 vCPUs (Intel Xeon).", "LDA levels on a fine mesh in VASP (20 atoms): 220 s on 16 vCPUs (AMD EPYC).", "HSE06 single point in VASP, 2 runs (20 atoms): 504 to 765 s each on 32 vCPUs (AMD EPYC, Intel Xeon).", "dielectric-dependent hybrid single point in VASP (20 atoms): 616 s on 32 vCPUs (AMD EPYC)."]}